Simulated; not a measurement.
{"formula": "YInSn2Br8", "space_group": "P2/m", "property": "refractive index and optical absorption", "method": {"name": "r²SCAN+rVV10 by independent particles, moved to HSE06's gap, without excitons, local fields, phonons or spin–orbit coupling", "program": "dft", "known_error": "In our tests on 54 crystals with direct gaps over 1.2 eV, it missed the refractive index measured below the gap by 3% on average, while Abbe numbers were about a quarter too high, and absorption near the edge was often only half the measured."}, "notes": ["The onsets share the error of HSE06's gap. In our tests on 31 oxides and halides of Zn, Cd, Ga, In, Ge, Sn or Sb, HSE06's gap was nearly always narrower than the measured one, by 0.55 eV on average.", "Coordinates of k are in the reciprocal axes of the conventional cell.", "The remaining notes are on the crystal's structure and ground state.", "The gap of a halide in r²SCAN+rVV10 is typically 25 to 35% too narrow, by our tests."], "caution": "Some of these results are doubtful; see the notes after them.", "structure": {"cell": {"a": 6.69, "b": 8.881, "c": 7.076, "beta": 91.15}, "sites": [["Y", "1a", 0, 0, 0], ["In", "1b", 0, 0.5, 0], ["Sn", "2l", 0.5, 0.2516, 0.5], ["Br", "2m", 0.226, 0, 0.6695], ["Br", "2n", 0.2628, 0.5, 0.6288], ["Br", "4o", 0.2541, 0.2227, 0.147]], "relaxed_in": "r²SCAN+rVV10", "starting_structure": "a calculated one from the Alexandria database"}, "values": {"refractive_index_at_long_wavelengths": 2.18, "electronic_permittivity": 4.75, "refractive_index_at_589_nm": 2.33, "birefringence_at_long_wavelengths": 0.027, "birefringence_at_589_nm": 0.009, "abbe_number": null, "onset_of_direct_absorption_at_1_per_μm_eV": 2.94, "onset_above_band_gap_eV": 0.51, "onset_of_direct_absorption_at_10_per_μm_eV": 3.48, "direct_absorption_at_589_nm_per_μm": 0, "efficiency_of_an_ideal_solar_cell_0.5_μm_thick_by_direct_absorption_percent": 4.5}, "ground_state": {"method": "r²SCAN+rVV10", "program": "dft", "energy_above_hull_meV_per_atom": 66, "magnetic_order": "none"}, "notes_on_the_results": {"notes": ["Every transition is moved up by 0.45 eV, which makes the least direct gap 2.72 eV, as in HSE06. The band gap in HSE06 is 2.43 eV, and without phonons nothing is absorbed between the two.", "The transition across r²SCAN+rVV10's least direct gap, at the zone-boundary point k = (0.5, 0.5, 0), is weak: its Kane energy 2|p|²/m is 0.06 eV, as a mean over polarisations. The first transition at that point whose mean Kane energy is 1 eV or more lies 0.66 eV higher.", "Some polarisation reaches 1 per μm at 2.93 eV, and at 3.26 eV all of them do, a spread of 0.33 eV. The first polarisation lies at 40° from a and the last along b, 90° apart.", "Up to 10 eV, the mean ε₂, smoothed by 0.1 eV, has peaks of 5.5 at 4.2 eV and 7.0 at 5.6 eV.", "The mean index rises by 0.1421 from 656 to 486 nm, for an Abbe number of 9.4, which doesn't count, since the crystal absorbs at or near those wavelengths.", "Sunlight (AM1.5G) offers 7.1 mA/cm² above the band gap of 2.43 eV, of which a film 500 nm thick on a mirror, with no reflection at its front, absorbs 2.3 by direct transitions. With only the radiative loss of a perfect absorber with that gap, a film's efficiency would be 4.5%.", "Spin–orbit coupling, which is left out, narrows the least direct gap by 0.07 eV, and may move the onsets by as much."]}, "run_times": {"this_property": ["HSE06 single point with band energies (12 atoms, 24 k-points, bands at 7 k-points): 15 s on 16 vCPUs (Intel Xeon).", "r²SCAN+rVV10 single point with independent-particle optics (12 atoms, 48 k-points, 24-point k-mesh for the optics, 131 bands, k·p interpolation between the k-points): 95 s on 4 vCPUs (Intel Xeon).", "r²SCAN+rVV10 single point with independent-particle optics (12 atoms, 48 k-points, 1 k-point for the optics, 30 empty bands): 45 s on 4 vCPUs (Intel Xeon).", "Together these used 13 vCPU-minutes."]}}